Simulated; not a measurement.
{"formula": "CaBiS2F", "space_group": "P4/nmm", "property": "infrared spectrum", "method": {"name": "r²SCAN+rVV10, from the harmonic vibrations at Γ and the Born charges, with the response to a field in r²SCAN", "program": "dft", "known_error": "In our tests of r²SCAN on 200 measured infrared and Raman lines of 41 crystals, half of the frequencies were within 1.6% and nine in ten within 7%, soft ones worst, but no intensity was compared with a measurement."}, "notes": ["By symmetry, the optical modes are 4A1g + B1g + 5Eg, seen in Raman spectra alone; and 4A2u + 4Eu, seen in infrared spectra alone.", "Only a few kinds of bond are examined in naming a mode's motion, so it may also stretch others.", "The lines are at their harmonic, transverse frequencies. Stability away from Γ wasn't calculated. Intensities are areas, averaged over directions and for a mole of the formula as it's written. A relative one has the largest as 100, and is null where symmetry forbids the line. Brackets give the direction of the field that is absorbed. Only the main shares of the kinetic energy are given.", "The remaining notes are on the crystal's structure and ground state.", "The ground state's two gaps alone don't show whether spin–orbit coupling has inverted the bands.", "Without spin–orbit coupling, the gap in r²SCAN+rVV10 of a compound of Pb, Bi or Po can be far wider than the real one, as it is in PbTe and Bi₂Te₃.", "With spin–orbit coupling a gap in r²SCAN+rVV10 is usually too narrow, unless the bands are inverted, so it needn't be nearer the real one than the gap without."], "caution": "Some of these results are doubtful; see the notes after them.", "values": {"infrared_active_lines": 8, "strongest_line_cm-1": 72, "its_intensity_km_per_mol": 3004, "total_intensity_km_per_mol": 4816, "highest_polar_longitudinal_frequency_cm-1": 426, "lines": [{"frequency_cm-1": 31, "symmetry": "Eg", "relative_intensity": null, "raman_active": true, "kinetic_energy": "Bi 92%"}, {"frequency_cm-1": 49, "symmetry": "Eu (⊥ c)", "relative_intensity": 7, "raman_active": false, "kinetic_energy": "Ca 38%, S 30%, F 17%"}, {"frequency_cm-1": 70, "symmetry": "A1g", "relative_intensity": null, "raman_active": true, "kinetic_energy": "Bi 84%, S 15%"}, {"frequency_cm-1": 72, "symmetry": "Eu (⊥ c)", "relative_intensity": 100, "raman_active": false, "kinetic_energy": "S 76%, Bi 21%", "motion": "stretches Bi–S"}, {"frequency_cm-1": 82, "symmetry": "Eg", "relative_intensity": null, "raman_active": true, "kinetic_energy": "S 95%", "motion": "stretches Bi–S"}, {"frequency_cm-1": 96, "symmetry": "A2u (∥ c)", "relative_intensity": 4, "raman_active": false, "kinetic_energy": "S 49%, Ca 44%"}, {"frequency_cm-1": 118, "symmetry": "Eg", "relative_intensity": null, "raman_active": true, "kinetic_energy": "S 69%, Ca 28%"}, {"frequency_cm-1": 132, "symmetry": "A1g", "relative_intensity": null, "raman_active": true, "kinetic_energy": "S 93%"}, {"frequency_cm-1": 149, "symmetry": "A2u (∥ c)", "relative_intensity": 2, "raman_active": false, "kinetic_energy": "S 37%, Bi 30%, F 17%"}, {"frequency_cm-1": 158, "symmetry": "Eu (⊥ c)", "relative_intensity": 6, "raman_active": false, "kinetic_energy": "S 75%"}, {"frequency_cm-1": 184, "symmetry": "Eg", "relative_intensity": null, "raman_active": true, "kinetic_energy": "Ca 68%, S 28%"}, {"frequency_cm-1": 240, "symmetry": "A1g", "relative_intensity": null, "raman_active": true, "kinetic_energy": "Ca 95%"}, {"frequency_cm-1": 245, "symmetry": "Eu (⊥ c)", "relative_intensity": 16, "raman_active": false, "kinetic_energy": "F 65%, Ca 35%", "motion": "stretches Ca–F"}, {"frequency_cm-1": 252, "symmetry": "B1g", "relative_intensity": null, "raman_active": true, "kinetic_energy": "F 100%", "motion": "stretches Ca–F"}, {"frequency_cm-1": 287, "symmetry": "A2u (∥ c)", "relative_intensity": 24, "raman_active": false, "kinetic_energy": "S 52%, F 27%, Ca 19%", "motion": "stretches Ca–F and Bi–S"}, {"frequency_cm-1": 321, "symmetry": "Eg", "relative_intensity": null, "raman_active": true, "kinetic_energy": "F 97%", "motion": "stretches Ca–F"}, {"frequency_cm-1": 370, "symmetry": "A1g", "relative_intensity": null, "raman_active": true, "kinetic_energy": "S 89%", "motion": "stretches Bi–S"}, {"frequency_cm-1": 397, "symmetry": "A2u (∥ c)", "relative_intensity": 2, "raman_active": false, "kinetic_energy": "F 44%, S 43%", "motion": "stretches Ca–F and Bi–S"}]}, "structure": {"origin_choice": 2, "cell": {"a": 3.93, "c": 13.745}, "sites": [["Ca", "2c", 0.25, 0.25, 0.0945], ["Bi", "2c", 0.25, 0.25, 0.6371], ["S", "2c", 0.25, 0.25, 0.3905], ["S", "2c", 0.25, 0.25, 0.8187], ["F", "2a", 0.75, 0.25, 0]], "relaxed_in": "r²SCAN+rVV10", "starting_structure": "a calculated one from the Alexandria database"}, "ground_state": {"method": "r²SCAN+rVV10", "program": "dft", "energy_above_hull_meV_per_atom": 26, "magnetic_order": "none"}, "notes_on_the_results": {"notes": ["The Born charges, as means over directions and each element's atoms, are 2.90 for Ca, 5.45 for Bi, −3.31 for S and −1.73 for F. A line's dipole needn't follow from the mean Born charges, since their principal values run from 2.53 to 3.63 for Ca, from 2.64 to 6.86 for Bi, from −6.85 to −1.11 for S and from −2.68 to −1.26 for F.", "Spin–orbit coupling more than halves the gap in r²SCAN+rVV10, so these values, which leave it out, may be far off."]}, "run_times": {"this_property": ["r²SCAN+rVV10 finite-difference Γ-point phonons with their ground state, 2 runs (10 atoms): 63 s (128 k-points) and 97 s (486 k-points) on 16 vCPUs.", "r²SCAN DFPT permittivity and Born charges with their ground state (10 atoms, 128 k-points, 432-point k-mesh for the density and further k-points of its own for the field's response): 31 s on 16 vCPUs (AMD EPYC).", "Together these used 51 vCPU-minutes."]}}